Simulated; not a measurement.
{"formula": "Zr3Cu", "space_group": "P4/mmm", "property": "orbital make-up of the electronic states", "method": {"name": "r²SCAN, with Löwdin's projections of the states", "program": "our DFT code", "known_error": "In our tests on 61 crystals, our DFT code and VASP agreed within 0.05 eV on a centre and 1 point on a share nine times in ten, but another choice of orbitals often changes a share by 10 to 60% of itself, and typically moves a centre by 0.1 eV, or by 0.3 for an early metal's d and 0.7 for a metal's p."}, "notes": ["Our DFT code projects the states on free atoms' orbitals, made orthogonal by Löwdin's method, and our own script averages over energy, so counts and shares are approximate.", "A shell's centre is the mean energy of the middle 80% of its filled states, over all its element's atoms, and its marks are the means around their 10% and 90% points. Its count includes its share of the bonds, so a formally empty shell has one too.", "Energies are from the Fermi level, and states are counted down to −12 eV, or −17 for Zr 4d. A shell may have gaps between its marks, so its centre is a mean and needn't be a level. Weight in a distant band can pull a mark far out, and the centre too.", "Densities of states are of both spins, and are converged to about 5%, except beside narrow peaks and in dips. Those at the Fermi level are averaged over about 0.1 eV, so beside a steep edge they take in its tail.", "The rest of the states lies in shells that aren't named, such as most elements' outer s, or in no orbital, as between the atoms. Most metals' empty p shells aren't projected on, so their neighbours' counts and shares take in part of that weight."], "structure": {"cell": {"a": 3.19, "c": 7.958}, "sites": [["Zr", "1a", 0, 0, 0], ["Zr", "2h", 0.5, 0.5, 0.281], ["Cu", "1b", 0, 0, 0.5]], "relaxed_in": "r²SCAN", "starting_structure": "a calculated one from the Alexandria database"}, "values": {"filled_shells": {"Zr 4d": {"electrons_per_atom": 3.1, "centre_eV": -1.57, "lower_mark_eV": -3.6, "upper_mark_eV": -0.4}, "Cu 3d": {"electrons_per_atom": 9.7, "centre_eV": -3.49, "lower_mark_eV": -3.9, "upper_mark_eV": -2.6}}, "states_at_the_fermi_level_per_eV_per_atom": 0.69, "mean_states_per_eV_per_atom_in_ranges_from_the_fermi_level": {"−1.5 to 0 eV": 1.02, "−0.3 to 0 eV": 0.65, "0 to 0.3 eV": 1.01, "0 to 1.5 eV": 1.05}, "shares_at_the_fermi_level_percent": {"Zr 4d": 78, "Cu 3d": 3, "the rest": 19}, "states_at_the_fermi_level_per_eV_per_atom_of_its_element": {"Zr 4d": 0.72, "Cu 3d": 0.089}}, "ground_state": {"method": "r²SCAN", "program": "our DFT code", "energy_above_hull_meV_per_atom": 25, "magnetic_order": "none"}, "notes_on_the_results": {"notes": ["Within 1.5 eV of the Fermi level the density of states, per eV and atom and averaged over about 0.1 eV, is highest (1.38) at the upper end of that range. Within 1.5 eV of the Fermi level it is lowest (0.62) at −0.05 eV."]}, "run_times": {"this_property": ["Our DFT code, r²SCAN single point with density of states (4 atoms, 605 k-points, 3,969-point k-mesh for the density of states): 18 s on 4 vCPUs (AMD EPYC)."]}}